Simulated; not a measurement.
{"formula": "HfAs8O18", "space_group": "C2/c", "property": "point defect", "of": {"defect": "C on O's site", "site": ["O", "8f", 0.0458, 0.4593, 0.1542]}, "method": {"name": "HSE06 supercell at one k-point, with the atoms held where r²SCAN left them after a search in PBEsol, and corrected for its size", "program": "VASP 6.6.1, with our DFT code for the band gap and the permittivities, and pydefect 0.10.1 for the correction"}, "notes": ["VASP then ran HSE06 on six of the defect's structures and on the perfect cell, with the atoms held. Those are the states that were stable in r²SCAN or might become so, and the hybrid hasn't tested any other charge. The valence-band top is the perfect cell's highest level, moved by r²SCAN's step from its k-point to the true top, and the gap of 5.1 eV is HSE06's by our DFT code. These values leave out spin–orbit coupling, which hardly changes the ground state's gap.", "Only the nearest neighbours are listed, so longer bonds may be left out.", "The remaining notes are on the crystal's structure and ground state.", "The gap in r²SCAN is typically 20 to 30% too narrow, by our tests."], "caution": "Some of these results are doubtful; see the notes after them.", "structure": {"cell": {"a": 17.928, "b": 4.88, "c": 17.132, "beta": 98.29}, "sites": [["Hf", "4e", 0, 0.2089, 0.25], ["As", "8f", 0.0029, 0.284, 0.6007], ["As", "8f", 0.125, 0.3014, 0.4823], ["As", "8f", 0.1425, 0.2919, 0.7741], ["As", "8f", 0.1953, 0.3327, 0.1364], ["O", "8f", 0.0355, 0.0245, 0.8559], ["O", "8f", 0.0458, 0.4593, 0.1542], ["O", "8f", 0.0672, 0.1385, 0.5476], ["O", "8f", 0.0687, 0.3878, 0.9718], ["O", "8f", 0.0898, 0.4639, 0.3072], ["O", "8f", 0.0984, 0.0259, 0.7276], ["O", "8f", 0.1955, 0.4354, 0.5558], ["O", "8f", 0.2021, 0.1931, 0.8572], ["O", "8f", 0.206, 0.4108, 0.7153]], "relaxed_in": "r²SCAN", "starting_structure": "a guess, made by putting other elements into another crystal's structure, and relaxing or resizing it with learned potentials"}, "values": {"host_band_gap_eV": 5.14, "stable_charges": null, "transition_levels": [{"charges": "+4/+2", "above_valence_band_eV": null, "below_conduction_band_eV": null}, {"charges": "+2/+1", "above_valence_band_eV": null, "below_conduction_band_eV": null}, {"charges": "+1/0", "above_valence_band_eV": null, "below_conduction_band_eV": null}, {"charges": "0/-2", "above_valence_band_eV": null, "below_conduction_band_eV": null}]}, "ground_state": {"method": "r²SCAN", "program": "our DFT code", "energy_above_hull_meV_per_atom": 0, "magnetic_order": "none"}, "notes_on_the_results": {"notes": ["Charges from +4 to −2 were calculated, in a supercell of 108 atoms whose images lie 9.3 Å apart. There, at one mean-value k-point, away from Γ, VASP relaxed 26 defect structures with PBEsol, and then, with r²SCAN, the best at each charge that the defect held. A relaxation stops, often at its first step in the second functional, once it is predicted to gain under 4 meV more in the first or 8 meV in the second, and that gain is counted. One that runs out of steps may have up to 50 meV left. The size correction (after Kumagai and Oba) uses a static permittivity of 8.6 to 10.4 by axis. Of three sites it is on the one that is lowest at a charge of −2, by 0.24 and 1.60 eV in PBEsol. Its other charges were started only there, and on another site its levels may differ. Of the nine sites that O has, only three were calculated.", "The study in r²SCAN has these doubts. At a charge of 0 the search missed a lower structure, that of the next charge, so its energy and levels aren't settled. That charge may be the lowest in mid-gap, so the energy there isn't settled. A charge of −1 may be stable too, since there is only a bound on its energy. The hybrid ran only on its structures, so a level beside a charge of 0 isn't settled here either.", "As the Fermi level rises through the gap, the defect's charge seems to go from +4 to +2, then +1, then 0, then −2. (+4/+2) isn't settled, and came out 1.07 eV above the valence-band top and 4.07 eV below the conduction-band bottom. It takes more than one electron at once (negative U), and there the charge +3 lies 0.17 eV higher. (+2/+1) isn't settled, and came out 1.83 eV above the valence-band top and 3.31 eV below the conduction-band bottom. (+1/0) isn't settled, and came out 2.44 eV above the valence-band top and 2.70 eV below the conduction-band bottom. (0/−2) isn't settled: at a charge of −1, the search for a trapped hole found only one that has at most a quarter of its orbital on any one atom, and whose depth this method can't give. Such a carrier can still be a small polaron that one atom shares with its neighbours. By r²SCAN or r²SCAN+rVV10, with the self-interaction taken out, most that we examined had over two thirds of their orbital on seven atoms. Whatever that state's energy, the charges 0 and −2 cross 3.32 eV above the valence-band top and 1.83 eV below the conduction-band bottom. The charge of 0 may not be stable at all, since the state at a charge of −1 may lie lower.", "Counting from the valence-band top, the study from r²SCAN's energies, in the same gap, has (+4/+2) at 0.98 eV; (+2/+1) at 1.67 eV; (+1/0) at 2.33 eV; (0/−2) unsettled at 3.24 eV. Not all of that study's levels are settled.", "At a charge of −2, it has 1 O at 1.34 Å, where O had 1 As at 1.67 Å (of which 1 As is now 1.94 Å away), and lies 0.6 Å off the site, and one O atom has moved 2.0 Å towards the defect's site. At a charge of 0, it has 1 O at 1.25 Å, where O had 1 As at 1.67 Å (of which 1 As is now 1.97 Å away), and lies 0.5 Å off the site, and one O atom has moved 2.0 Å towards the defect's site. At a charge of +1, with one unpaired electron and 68% of the atoms' spin on one As and two O, it has 2 O at 1.24 to 1.27 Å, where O had 1 As at 1.67 Å (of which 1 As is now 1.94 Å away), and lies 1.1 Å off the site, and one O atom has moved 2.4 Å towards the defect's site. At a charge of +2, it has 2 O at 1.23 to 1.33 Å, where O had 1 As at 1.67 Å (of which 1 As is now 1.99 Å away), and lies 1.1 Å off the site, and one O atom has moved 2.3 Å towards the defect's site. At a charge of +4, it has 2 O at 1.23 to 1.31 Å, where O had 1 As at 1.67 Å (of which 1 As is now 2.01 Å away), and lies 1.6 Å off the site, and 2 O atoms have moved 1.7 to 1.8 Å off their sites.", "At a charge of 0, HSE06 leaves a force of 1.6 eV/Å, net of any in the perfect cell, on an atom, so that state might gain up to some tenths of an eV by relaxing.", "At a charge of +4 at least one starting structure didn't settle, or rearranged the whole cell, and is left out.", "HSE06 often makes so wide a gap too narrow, by a few tenths of an eV or, in the widest, by over 2 eV, so levels may lie further from one edge or both than is given, and one just inside the true gap may be missed."], "on_the_method": {"known_error": "Only two deep acceptors' levels were checked, which were 0.06 and 0.13 eV deeper than measured."}}, "run_times": {"this_property": ["Our DFT code, HSE06 single point with band energies (54 atoms, 15 k-points, bands at 5 k-points): 4.8 min on 32 vCPUs (AMD EPYC).", "Our DFT code, r²SCAN single point with band energies (54 atoms, 36 k-points, bands at 4 k-points): 12 s on 16 vCPUs (AMD EPYC).", "Our DFT code, r²SCAN DFPT Γ-point phonons, permittivity and Born charges with their ground state (54 atoms, 15 k-points, further k-points of its own for the field's response): 7.5 min on 16 vCPUs (Intel Xeon).", "pydefect, finite-size charge corrections, 45 runs: 2 to 13 s each on 4 vCPUs, summing to 2.5 min.", "Its runs, timed or not, include those on the perfect crystal, and the semilocal search for the defect's structures."]}}